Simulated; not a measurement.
{"what": "Decomposition of Pt(CH2CHCH2)2 in the gas", "formula": "PtC6H10", "abbreviations": {"CH2CHCH2": "allyl"}, "about": "The first step by which one uncharged molecule falls into two, in the gas, which competes with atomic layer deposition. Routes of several steps, chains of radicals, reactions between molecules and those on surfaces weren't searched, and any of them can be far faster. The molecule is a precursor, a co-reactant or a possible by-product of a cycle that deposits a conductor, and may never have been made. Formulas show which atoms are joined, and no multiple bonds.", "method": {"program": "The DFT code, in Gaussian basis sets, with all electrons and scalar relativity (X2C), but for the values that are marked as in plane waves.", "search": "The learned potential OrbMol-v2 searched each species' shapes, conformers and spins. It also ranked the breaking of every bond outside a ring, and the usual eliminations, in which an atom or group moves through a ring of up to six to another that then leaves. It sought the saddles of up to six with low products. DFT followed the loss of each ligand from a metal, and what the potential found likeliest of the rest. Retro-ene steps, those that break two bonds of a ring, and most within one alkyl group weren't searched.", "structures": "The lowest few forms of each low spin, and the saddles, were relaxed in PBE0-D3(BJ), which also gave the harmonic vibrations. That used x2c-TZVPPall on C and H, and the energies' basis on other atoms.", "energies": "Single points on those structures, each with a search for lower electronic states, in x2c-TZVPPall (quadruple zeta from K on) with added diffuse functions, and with no counterpoise correction. Open shells are unrestricted, and so is a singlet where that lowers it. Each species has the spin that is lowest in ωB97M-V, which is the main method, and a saddle has the molecule's. ωB97M(2) is a double hybrid, which can fail badly for a partly filled d shell.", "CCSD(T)": "On restricted Hartree–Fock orbitals, in x2c-TZVPPall, plus MP2's change on going to x2c-QZVPPall with added diffuse functions. Hf to Hg instead have cc-pwCVTZ-PP and cc-pwCVQZ-PP, with core potentials. The valence is correlated, with any shells just under it. It isn't extrapolated to a complete basis.", "plane_waves": "Four functionals that are used on metals' surfaces are shown for comparison, and enter no rate. They are PAW single points on the same structures and spins, with 10 Å or more between periodic images, and cutoffs centred on 510 or 570 eV. RPBE has no dispersion, and optB88-vdW is close kin to rev-vdW-DF2, so their agreement shows little.", "thermal_terms": "An ideal gas of rigid rotors with unscaled harmonic vibrations, in one conformer. The entropy of modes under about 100 cm⁻¹ is damped by Grimme's formula. All the methods share these terms, and the spin–orbit shift.", "charges_and_bond_orders": "Intrinsic charges come from the DFT code's own form of intrinsic atomic orbitals, and bond orders are Wiberg–Mayer indices in similar orbitals.", "rates": "A channel with a saddle has transition-state theory's rate, with no tunnelling. One without is a rough ceiling, as no path was calculated: the equilibrium constant, times the rate at which its products would rejoin at every collision of hard spheres 5 Å across. That ceiling and kT/h cap every channel. A barrier to rejoining, a change of spin or the need to line up can make the real rate lower by powers of ten. Each is then slowed to 100 Pa of N2 by Lindemann and Hinshelwood's formula, with strong collisions and harmonic states. They're forward rates alone, and an error of 10 kJ/mol changes one 8-fold at 300 °C. The shared entropies' error can be tenfold too, and isn't in the spread."}, "check_against_measurements": "A check on 9 measured activation energies (of β-hydride elimination from alkyls of B, Al and Ga, and of the decay of SiH4, Si2H6 and GeH4) missed its marks, as only 5 gave a saddle in PBE0. With ωB97M-V added for such saddles, 9 of the same cases give one, and ωB97M-V is off by a mean of 10 kJ/mol (6.3%), and most on Si2H6, whose saddle lies under its products. Its changes between like molecules are 83% off, and too few are clear for a verdict. On 30 measured transition metals' bond enthalpies (nearly all to F, Cl or methyl, and none of them to Zr or Hf), ωB97M-V is off by a mean of 18 kJ/mol (4.8%), and passes the marks that were set beforehand. Those had too few cases like this molecule's fastest channel to check it. Against 5 measured rates of silanes' and aluminium alkyls' eliminations at high pressure, the rates were off by a mean factor of 18.1 in ωB97M-V, 19.8 in PBE0-D3(BJ) and 86.0 in r²SCAN-D4. As free-energy barriers, in ωB97M-V, 8 differences between them of over 0.2 eV (0.68 on average) were 29% off, and 100% had the right sign. So ωB97M-V missed our pass mark (tenfold, with differences under 50% off and 85% right in sign). No transition metal's rate was checked, nor the slowing at low pressure.", "searched": {"starts_of_the_molecule": 42, "channels_ranked_by_the_learned_potential": 7, "saddles_sought": 4, "saddles_that_it_found": 4}, "doubts": ["Pt has a degenerate ground state, whose spin–orbit lowering (about 50 kJ/mol to first order) is treated only roughly, and may be off by half or more. Every method shares that error.", "Some of these results are doubtful; see the notes after them."], "channels": [{"reaction": "Pt(CH2CHCH2)2 → PtH(CH2CHCH2) + CH2CCH2", "how": "H moves from C to Pt, in a form in which a ligand has partly or wholly let go of the metal", "products_less_the_molecule": {"enthalpy_at_298_K_kJ_per_mol": {"ωB97M-V": 267.3, "PBE0-D3(BJ)": 280.1, "r²SCAN-D4": 267.8, "ωB97M(2)": 287.2, "CCSD(T)": 270.4}, "agreement": "They agree on its sign, and span 20 kJ/mol, or 7% of ωB97M-V's.", "the_same_in_plane_waves": {"rev-vdW-DF2": 249.4, "r²SCAN+rVV10": 271.9, "optB88-vdW": 240.1, "RPBE": 210.3}, "spin–orbit_shift_within_those_kJ_per_mol (self-consistent two-component PBE0's)": -2.1, "PBE0-D3(BJ)_entropy_at_298_K_and_1_bar_J_per_mol_K": 194}, "saddle": {"notes": "It's the lowest of 24 tries with the learned potential, refined in PBE0-D3(BJ). It was followed downhill to both sides in PBE0-D3(BJ). At the saddle these bonds of the molecule are already open: Pt–C (3.28 Å). So it may join an isomer of the molecule to a complex of the products. The opening's own barrier wasn't calculated, which makes the rate a ceiling for this route, and another molecule's saddle may be of another kind. In ωB97M-V's enthalpy it lies below the separate products.", "over_the_molecule": {"enthalpy_at_298_K_kJ_per_mol": {"ωB97M-V": 131.5, "PBE0-D3(BJ)": 129.6, "r²SCAN-D4": 126.0, "ωB97M(2)": 136.6, "CCSD(T)": 131.8}, "agreement": "They agree on its sign, and span 11 kJ/mol, or 8% of ωB97M-V's.", "the_same_in_plane_waves": {"rev-vdW-DF2": 121.0, "r²SCAN+rVV10": 128.0, "optB88-vdW": 122.7, "RPBE": 116.0}, "spin–orbit_shift_within_those_kJ_per_mol (self-consistent two-component PBE0's)": 0.1, "PBE0-D3(BJ)_entropy_at_298_K_and_1_bar_J_per_mol_K": 18}, "in_PBE0-D3(BJ)": {"imaginary_wavenumber_cm⁻¹": 443, "breaking": [{"bond": "C–H", "length_Å": 1.5, "PBE0_order": 0.41}, {"bond": "Pt–C", "length_Å": 3.276, "PBE0_order": 0.06}], "forming": [{"bond": "Pt–H", "length_Å": 1.621, "PBE0_order": 0.36}], "atoms_Å": "Pt 0.000 0.000 0.000; C -0.147 2.140 0.133; H -0.495 2.453 -0.846; H 0.673 2.717 0.539; C -1.045 1.522 1.041; H -0.806 1.545 2.100; C -2.017 0.610 0.592; H -2.510 0.757 -0.363; H -2.576 0.045 1.326; C 1.855 -0.453 -0.845; H 2.714 -0.195 -0.234; H 1.933 -0.146 -1.884; C 1.168 -1.653 -0.536; H -0.293 -1.581 -0.202; C 1.323 -2.962 -0.455; H 0.548 -3.621 -0.085; H 2.261 -3.406 -0.767"}}, "ceiling_on_the_forward_rate_at_300_°C": {"log10_per_s_in_100_Pa_of_N2": {"ωB97M-V": -4.4, "PBE0-D3(BJ)": -5.5, "r²SCAN-D4": -4.4, "ωB97M(2)": -6.2, "CCSD(T)": -4.7}, "in_ωB97M-V": {"at_high_pressure": {"log10_per_s": -4.4, "Arrhenius_energy_kJ_per_mol": 266, "log10_of_the_prefactor_per_s": 19.8}, "log10_of_the_share_of_10_Pa_of_this_reactant_that_this_step_alone_would_split_at_equilibrium": -5.1}}}, {"reaction": "Pt(CH2CHCH2)2 → Pt + CH2CHCH2CH2CHCH2", "how": "C and C join and leave the same Pt", "products_less_the_molecule": {"enthalpy_at_298_K_kJ_per_mol": {"ωB97M-V": 340.7, "PBE0-D3(BJ)": 365.3, "r²SCAN-D4": 405.1, "ωB97M(2)": 386.4, "CCSD(T)": 372.6}, "agreement": "They agree on its sign, and span 64 kJ/mol, or 19% of ωB97M-V's.", "the_same_in_plane_waves": {"rev-vdW-DF2": 391.4, "r²SCAN+rVV10": 409.5, "optB88-vdW": 371.3, "RPBE": 326.5}, "spin–orbit_shift_within_those_kJ_per_mol (only degenerate radicals' and atoms' first-order lowering)": -49.7, "PBE0-D3(BJ)_entropy_at_298_K_and_1_bar_J_per_mol_K": 172}, "spin": "Reaching the products' lowest spins needs a change of spin, whose crossing wasn't calculated.", "saddle": {"notes": "It's the lowest of 16 tries with the learned potential, refined in PBE0-D3(BJ). It was followed downhill to both sides in PBE0-D3(BJ). In ωB97M-V's enthalpy it lies below the separate products.", "over_the_molecule": {"enthalpy_at_298_K_kJ_per_mol": {"ωB97M-V": 234.1, "PBE0-D3(BJ)": 223.8, "r²SCAN-D4": 213.9, "ωB97M(2)": 226.0, "CCSD(T)": 214.4}, "agreement": "They agree on its sign, and span 20 kJ/mol, or 9% of ωB97M-V's.", "the_same_in_plane_waves": {"rev-vdW-DF2": 193.9, "r²SCAN+rVV10": 212.3, "optB88-vdW": 190.5, "RPBE": 199.5}, "spin–orbit_shift_within_those_kJ_per_mol (self-consistent two-component PBE0's)": -2.2, "PBE0-D3(BJ)_entropy_at_298_K_and_1_bar_J_per_mol_K": 8}, "in_PBE0-D3(BJ)": {"imaginary_wavenumber_cm⁻¹": 347, "breaking": [{"bond": "Pt–C", "length_Å": 2.506, "PBE0_order": 0.14}, {"bond": "Pt–C", "length_Å": 2.506, "PBE0_order": 0.14}], "forming": [{"bond": "C–C", "length_Å": 2.345, "PBE0_order": 0.47}], "atoms_Å": "Pt 0.000 0.000 0.000; C 0.710 2.402 -0.080; H 0.649 2.532 -1.152; H 1.428 3.029 0.436; C -0.435 1.964 0.638; H -0.421 2.091 1.716; C -1.592 1.359 0.043; H -1.842 1.594 -0.988; H -2.441 1.190 0.693; C 2.375 0.760 -0.243; H 3.040 1.432 0.286; H 2.404 0.814 -1.323; C 2.022 -0.464 0.387; H 2.258 -0.563 1.442; C 1.369 -1.562 -0.265; H 1.273 -2.478 0.303; H 1.498 -1.696 -1.336"}}, "ceiling_on_the_forward_rate_at_300_°C": {"log10_per_s_in_100_Pa_of_N2": {"ωB97M-V": -12.6, "PBE0-D3(BJ)": -14.9, "r²SCAN-D4": -18.5, "ωB97M(2)": -16.8, "CCSD(T)": -15.5}, "in_ωB97M-V": {"at_high_pressure": {"log10_per_s": -12.6, "Arrhenius_energy_kJ_per_mol": 333, "log10_of_the_prefactor_per_s": 17.7}, "log10_of_the_share_of_10_Pa_of_this_reactant_that_this_step_alone_would_split_at_equilibrium": -9.1}}}, {"reaction": "Pt(CH2CHCH2)2 → Pt(CH2CHCH2) + CH2CHCH2", "how": "a ligand leaves the metal", "products_less_the_molecule": {"enthalpy_at_298_K_kJ_per_mol": {"ωB97M-V": 396.2, "PBE0-D3(BJ)": 389.0, "r²SCAN-D4": 373.3, "ωB97M(2)": 420.6, "CCSD(T)": 397.0}, "agreement": "They agree on its sign, and span 47 kJ/mol, or 12% of ωB97M-V's.", "the_same_in_plane_waves": {"rev-vdW-DF2": 374.4, "r²SCAN+rVV10": 376.0, "optB88-vdW": 359.5, "RPBE": 322.9}, "spin–orbit_shift_within_those_kJ_per_mol (self-consistent two-component PBE0's)": -1.6, "PBE0-D3(BJ)_entropy_at_298_K_and_1_bar_J_per_mol_K": 218}, "ceiling_on_the_forward_rate_at_300_°C": {"log10_per_s_in_100_Pa_of_N2": {"ωB97M-V": -14.9, "PBE0-D3(BJ)": -14.3, "r²SCAN-D4": -12.8, "ωB97M(2)": -17.1, "CCSD(T)": -15.0}, "in_ωB97M-V": {"at_high_pressure": {"log10_per_s": -14.9, "Arrhenius_energy_kJ_per_mol": 393, "log10_of_the_prefactor_per_s": 20.9}, "log10_of_the_share_of_10_Pa_of_this_reactant_that_this_step_alone_would_split_at_equilibrium": -10.3}}}], "these_channels_together": {"conditions": "10 Pa of the vapour in 100 Pa of N2. In ωB97M-V at 300 °C the fastest is Pt(CH2CHCH2)2 → PtH(CH2CHCH2) + CH2CCH2, which has only a ceiling. It's for single molecules, with no oligomer counted.", "fastest_of_them_at_300_°C": "the same in every method", "log10_of_the_ceiling_on_the_forward_rate_per_s": {"100 °C": {"ωB97M-V": -17.4, "PBE0-D3(BJ)": -19.2, "r²SCAN-D4": -17.5, "ωB97M(2)": -20.2, "CCSD(T)": -17.8}, "200 °C": {"ωB97M-V": -9.5, "PBE0-D3(BJ)": -10.9, "r²SCAN-D4": -9.6, "ωB97M(2)": -11.7, "CCSD(T)": -9.8}, "300 °C": {"ωB97M-V": -4.4, "PBE0-D3(BJ)": -5.5, "r²SCAN-D4": -4.4, "ωB97M(2)": -6.2, "CCSD(T)": -4.7}, "400 °C": {"ωB97M-V": -0.8, "PBE0-D3(BJ)": -1.8, "r²SCAN-D4": -0.8, "ωB97M(2)": -2.3, "CCSD(T)": -1.0}}, "spread_across_methods_in_powers_of_ten": {"100 °C": 2.8, "200 °C": 2.2, "300 °C": 1.8, "400 °C": 1.5}, "°C_at_which_the_ceiling_on_the_forward_rate_reaches_0.01_per_s": {"ωB97M-V": 360, "PBE0-D3(BJ)": 395, "r²SCAN-D4": 365, "ωB97M(2)": 410, "CCSD(T)": 370}, "°C_at_which_Pt(CH2CHCH2)2 → PtH(CH2CHCH2) + CH2CCH2_alone_would_split_1%_of_10_Pa_of_its_reactant_at_equilibrium": {"ωB97M-V": 495, "PBE0-D3(BJ)": 530, "r²SCAN-D4": 495, "ωB97M(2)": 550, "CCSD(T)": 505}}, "species": [{"species": "Pt(CH2CHCH2)2", "spin_in_ωB97M-V": "singlet", "spins_relaxed_in_DFT": ["singlet"], "in_PBE0-D3(BJ)": {"ligands": [{"ligand": "CH2CHCH2", "count": 2, "distances_Å": {"Pt–C": [2.1, 2.152, 2.152]}, "summed_bond_order": 1.23, "intrinsic_charge_e": -0.33}], "centre's_charge_e": {"intrinsic": 0.67, "Bader": 0.3}, "dipole_moment_D": 0.32, "highest_filled_level_eV": -6.07, "orbital_gap_eV": 5.79, "zero_point_energy_kJ_per_mol": 373.3, "entropy_at_298_K_J_per_mol_K": 364, "atoms_Å": "Pt 0.000 0.000 0.000; C -0.367 2.117 -0.127; H -0.420 2.317 -1.193; H 0.225 2.819 0.444; C -1.428 1.447 0.527; H -1.530 1.567 1.602; C -2.116 0.381 -0.099; H -2.332 0.419 -1.162; H -2.813 -0.197 0.493; C 2.084 -0.358 -0.404; H 2.855 0.164 0.147; H 2.163 -0.291 -1.485; C 1.474 -1.483 0.199; H 1.711 -1.706 1.235; C 0.334 -2.092 -0.377; H -0.186 -2.850 0.194; H 0.251 -2.189 -1.455"}}, {"species": "Pt(CH2CHCH2)", "spin_in_ωB97M-V": "doublet", "spins_relaxed_in_DFT": ["doublet"], "in_PBE0-D3(BJ)": {"ligands": [{"ligand": "CH2CHCH2", "count": 1, "distances_Å": {"Pt–C": [2.005, 2.118]}, "summed_bond_order": 1.24, "intrinsic_charge_e": -0.13}], "centre's_charge_e": {"intrinsic": 0.13, "Bader": -0.04}, "atoms_Å": "Pt 0.000 0.000 0.000; C 1.722 0.442 -0.927; H 2.554 -0.105 -0.489; H 1.690 0.400 -2.011; C 1.277 1.666 -0.285; H 0.826 2.448 -0.886; C 1.315 1.804 1.090; H 0.824 2.640 1.569; H 1.923 1.156 1.708"}}, {"species": "CH2CHCH2", "spin_in_ωB97M-V": "doublet", "in_PBE0-D3(BJ)": {"bond_lengths_Å": {"C–H": [1.08, 1.09], "C–C": [1.38]}, "atoms_Å": "C 0.000 0.000 0.000; H -0.491 -0.915 0.302; H 0.839 0.341 0.595; C -0.421 0.713 -1.101; H -1.267 0.323 -1.661; C 0.154 1.884 -1.545; H -0.220 2.401 -2.418; H 1.000 2.319 -1.027"}}, {"species": "PtH(CH2CHCH2)", "spin_in_ωB97M-V": "singlet", "spins_relaxed_in_DFT": ["singlet"], "in_PBE0-D3(BJ)": {"ligands": [{"ligand": "CH2CHCH2", "count": 1, "distances_Å": {"Pt–C": [2.006, 2.132, 2.269]}, "summed_bond_order": 1.5, "intrinsic_charge_e": -0.07}, {"ligand": "H", "count": 1, "distances_Å": {"Pt–H": [1.601]}, "summed_bond_order": 0.72, "intrinsic_charge_e": -0.28}], "centre's_charge_e": {"intrinsic": 0.35, "Bader": 0.15}, "atoms_Å": "Pt 0.000 0.000 0.000; C 0.708 0.762 1.715; H 1.788 0.871 1.658; H 0.362 0.265 2.615; C -0.137 1.794 1.143; H -1.114 1.998 1.566; C 0.194 2.258 -0.114; H -0.519 2.850 -0.673; H 1.224 2.295 -0.449; H 0.160 -1.592 0.026"}}, {"species": "CH2CCH2", "spin_in_ωB97M-V": "singlet", "in_PBE0-D3(BJ)": {"bond_lengths_Å": {"C–H": [1.08], "C–C": [1.3]}, "atoms_Å": "C 0.000 0.000 0.000; H -0.101 0.753 0.773; H -0.840 -0.154 -0.668; C 1.090 -0.696 -0.121; C 2.181 -1.391 -0.241; H 2.994 -1.053 -0.872; H 2.307 -2.331 0.285"}}, {"species": "Pt", "spin_in_ωB97M-V": "triplet", "spins_relaxed_in_DFT": ["singlet", "triplet"], "other_low_spins'_electronic_energies_over_it_kJ_per_mol": {"broken-symmetry singlet": {"ωB97M-V": 9.6, "PBE0-D3(BJ)": 20.0, "r²SCAN-D4": 14.2, "ωB97M(2)": 17.5}}}, {"species": "CH2CHCH2CH2CHCH2", "spin_in_ωB97M-V": "singlet", "in_PBE0-D3(BJ)": {"bond_lengths_Å": {"C–H": [1.08, 1.09, 1.1], "C–C": [1.32, 1.49, 1.53]}, "atoms_Å": "C 0.000 0.000 0.000; H -0.006 -0.811 -0.721; H -0.392 0.954 -0.330; C 0.463 -0.175 1.229; H 0.452 0.666 1.921; C 1.029 -1.448 1.760; H 0.948 -2.232 1.002; H 0.444 -1.781 2.624; C 2.490 -1.299 2.198; H 3.076 -0.966 1.334; H 2.571 -0.514 2.956; C 3.056 -2.572 2.728; H 3.068 -3.412 2.037; C 3.519 -2.747 3.958; H 3.523 -1.936 4.679; H 3.912 -3.701 4.287"}}], "relaxed_again_in_plane_waves": {"method": "From the same search, relaxed in rev-vdW-DF2 with the spin held, and with vibrations by finite differences. Its entropy is harmonic, at 1 bar, with softer modes raised to 50 cm⁻¹.", "species": [{"species": "Pt(CH2CHCH2)2", "in_rev-vdW-DF2": {"spin": "singlet", "entropy_at_298_K_J_per_mol_K": 370, "wavenumbers_cm⁻¹_(imaginary_as_negative)": "127 129 131 315 340 342 388 415 419 522 532 710 764 770 789 854 895 897 899 902 910 965 985 999 1004 1198 1198 1199 1200 1380 1383 1450 1452 1474 1477 3030 3030 3033 3033 3044 3045 3121 3121 3123 3123"}}]}, "notes_on_the_results": {"doubts": ["ωB97M-V's energy of Pt(CH2CHCH2)2 → Pt + CH2CHCH2CH2CHCH2 is 32 kJ/mol below CCSD(T)'s 418 (both electronic), so the main value is unsure.", "The DFT code warned of CH2CHCH2 in CCSD(T) (reference not lowest), so that method's value is less sure.", "In ωB97M-V the broken-symmetry singlet of Pt is only 10 kJ/mol higher, which is too little to be sure of its spin."]}, "run_times": ["search over shapes, conformers and spins, with the learned potential OrbMol-v2, 6 runs (7 to 17 atoms): 23 to 91 s each on 4 vCPUs (AMD EPYC, Intel Xeon).", "rev-vdW-DF2 relaxations and vibrations in plane waves, in the DFT code (17 atoms): 1,092 s on 8 vCPUs (AMD EPYC).", "single points in four functionals in plane waves, in the DFT code, 10 runs (1 to 17 atoms): 64 to 532 s each on 8 vCPUs (AMD EPYC).", "PBE0-D3(BJ) relaxations and vibrations, in the DFT code (17 atoms): 157 s on 8 vCPUs (AMD EPYC).", "single points in four functionals, with PBE0's charges and bond orders, in the DFT code, 3 runs (17 atoms): 156 to 413 s each on 8 vCPUs (AMD EPYC).", "survey of the ways to fall apart, with the learned potential OrbMol-v2 (17 atoms): 32 s on 4 vCPUs (AMD EPYC).", "PBE0 single points without and with spin–orbit coupling, in the DFT code, 3 runs (17 atoms): 13 to 21 s each on 8 vCPUs (AMD EPYC).", "CCSD(T) in a triple-zeta basis, and MP2 in a quadruple-zeta one, in the DFT code, 6 runs (9 to 17 atoms): 54 to 594 s each on 16 vCPUs (AMD EPYC).", "PBE0-D3(BJ) relaxations and vibrations, in the DFT code, 6 runs (1 to 16 atoms): 21 to 443 s each on 4 vCPUs (AMD EPYC).", "single points in four functionals, with PBE0's charges and bond orders, in the DFT code, 7 runs (1 to 16 atoms): 17 to 370 s each on 4 vCPUs (AMD EPYC).", "PBE0 single points without and with spin–orbit coupling, in the DFT code, 6 runs (1 to 16 atoms): 3 to 62 s each on 4 vCPUs (AMD EPYC).", "CCSD(T) in a triple-zeta basis, and MP2 in a quadruple-zeta one, in the DFT code, 2 runs (8 atoms): 17 to 22 s each on 8 vCPUs (AMD EPYC).", "search for a saddle point, with the learned potential OrbMol-v2, 4 runs (17 atoms): 196 to 310 s each on 4 vCPUs (AMD EPYC).", "CCSD(T) in a triple-zeta basis, and MP2 in a quadruple-zeta one, in the DFT code, 2 runs (1 to 7 atoms): 6 to 22 s each on 4 vCPUs (AMD EPYC).", "PBE0-D3(BJ) saddle search and vibrations, in the DFT code, 2 runs (17 atoms): 444 to 630 s each on 8 vCPUs (AMD EPYC)."]}